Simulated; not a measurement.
{"formula": "CsAg2InBr6", "space_group": "R3", "property": "spin–orbit splittings at the band edges", "method": {"name": "r²SCAN with spin–orbit coupling", "program": "dft", "known_error": "In our tests on 11 semiconductors with no atom heavier than tellurium, r²SCAN's split-off energies were typically 5% under the measured ones (in Carrier and Wei, arXiv:cond-mat/0403409), while its gaps are usually too narrow, and its spin splittings have had only one test against measurement (Sakano et al., arXiv:1205.3005)."}, "notes": ["The bands, and so the gap, were made self-consistent with spin–orbit coupling, with no atom moved.", "Coordinates of k are in the reciprocal axes of the conventional cell.", "The remaining notes are on the crystal's structure and ground state.", "r²SCAN+rVV10 puts Cu's and Ag's filled d levels too high, so such a compound's gap is typically 1 to 2 eV too narrow, and can close."], "structure": {"cell": {"a": 7.261, "c": 20.26}, "sites": [["Cs", "3a", 0, 0, 0], ["Ag", "3a", 0, 0, 0.1985], ["Ag", "3a", 0, 0, 0.7291], ["In", "3a", 0, 0, 0.5435], ["Br", "9b", 0.01, 0.3605, 0.1369], ["Br", "9b", 0.1276, 0.7892, 0.2944]], "relaxed_in": "r²SCAN+rVV10", "starting_structure": "a calculated one from the Alexandria database"}, "values": {"r²SCAN_gap_without_the_coupling_eV": 1.51, "r²SCAN_gap_with_the_coupling_eV": 1.47, "valence_top_at": "near k = (0, 0, 0.5)", "conduction_bottom_at": "Γ", "valence_spin_splitting_meV": 54, "conduction_spin_splitting_meV": 0, "conduction_spin_splitting_coefficient_α_eV_Å": "under 0.05"}, "ground_state": {"method": "r²SCAN+rVV10", "program": "dft", "energy_above_hull_meV_per_atom": 71, "magnetic_order": "none"}, "notes_on_the_results": {"notes": ["Without the coupling, neither edge is a threefold level that lies clear of the other bands, so no split-off energy is given.", "Spins at the valence edge: the band's two branches lie 54 meV apart. The edge lies 0.155 Å⁻¹ from Γ, where time reversal makes them meet, and 80 meV higher than the band there. That is more than the splitting, so the edge has been moved by something else, and no linear coefficient describes it. Close to Γ the band's branches part by 2αk, with α of 0.74 eV Å along [0 0 1] and next to nothing across it, which doesn't count as the edge's.", "Spins at the conduction edge: the band's two branches lie within 1 meV of each other. Near Γ they have no splitting that is linear in k, or one with a coefficient under 0.05 eV Å. The fit gives about 0.033, which is too small to be resolved here."]}, "run_times": {"this_property": ["r²SCAN single point, 2 runs (10 atoms): 8 s (50 k-points) and 20 s (5×5×5 k-mesh) on 4 vCPUs (Intel Xeon).", "r²SCAN single point with band energies, 5 runs (10 atoms, 50 k-points): from 10 s (bands at 7 k-points) to 26 s (bands at 37 k-points) on 4 vCPUs (Intel Xeon), summing to 89 s.", "r²SCAN+SOC single point with band energies (10 atoms, 50 k-points, with a search for the band edges over many further k-points): 37 s on 16 vCPUs (Intel Xeon).", "Together these used 18 vCPU-minutes."]}}